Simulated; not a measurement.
{"formula": "Cu3SbSe4", "space_group": "I-42m", "property": "the elastic constants, and the bulk, shear and Young's moduli", "method": {"name": "small strains, starting from the crystal as relaxed in RPBE", "program": "our DFT code", "run_in": "RPBE", "as_run": ["Our DFT code strained the relaxed crystal, in RPBE."], "in_general": "The cell is strained slightly along each independent direction, its atoms are relaxed, and the elastic constants are read from the stresses, in the ground state's own method and magnetic order. The moduli are Hill's means for a dense polycrystal at 0 K. They say how a perfect crystal gives at first, and nothing of when it yields or breaks. Our DFT code, VASP or ABINIT gives the forces and stresses, and our own scripts fit the constants to them. Outside our DFT code they also relax the atoms, and they correct VASP's stress for its cutoff."}, "notes": ["Our DFT code strained the relaxed crystal, in RPBE."], "structure": {"cell": {"a": 5.803, "c": 11.554}, "sites": [["Cu", "2a", 0, 0, 0], ["Cu", "4d", 0, 0.5, 0.25], ["Sb", "2b", 0, 0, 0.5], ["Se", "8i", 0.2335, 0.2335, 0.1338]], "relaxed_in": "RPBE", "starting_structure": "a measured one from the Crystallography Open Database"}, "values": {"bulk_modulus_in_GPa": 50, "shear_modulus_in_GPa": 20, "Young's_modulus_in_GPa": 52}, "notes_on_the_results": {"notes": ["Elastic constants in GPa (atoms relaxed under strains of about 2%, x along a and y in the plane of a and b): C₁₁ = 68.2, C₁₂ = 41.9, C₁₃ = 41.7, C₃₃ = 66.7, C₄₄ = 26.3, C₆₆ = 24.8.", "A polycrystal, by Hill's mean: bulk modulus 50.4 GPa, shear modulus 19.6 GPa, Young's modulus 52.0 GPa, Poisson's ratio 0.33."]}, "run_times": {"this_calculation": ["Our DFT code, RPBE relaxation in a fixed cell for the elastic constants, 4 runs (8 atoms, 12×12×12 k-mesh): from 87 s to 8.4 min (both of those: 6 steps) on 16 vCPUs, summing to 19 min."]}}